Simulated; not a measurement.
{"material": "R-3m PdCoO₂(0001) on P6₃/mmc V₂AlC(0001)", "family": "joints between two conductors", "design": {"substrate": "V2AlC", "film": "PdCoO2", "fit": 1}, "method": "One abrupt interface between two stoichiometric slabs in vacuum, at 0 K, with the film strained to the substrate. Indices are on the axes of each space group's standard setting. Each crystal was relaxed beforehand in r²SCAN+rVV10 in VASP. The learned potential PET-MAD ranked its faces and endings, and with D3 chose the arrangement, and but for magnetic metals and some other magnets set the film's thinning and inner displacements and each slab's far face, which DFT holds as they are. r²SCAN+rVV10 in our DFT code (PAW, 480 eV, dipole correction) relaxed up to 6 Å on each side of the interface, and the same atoms of each slab alone, for up to three pairs of endings. The values are those of the pair with the highest work of separation less the cost of its two cuts, which is the potential's less what the bare slabs gain in DFT.", "check_against_measurements": {"summary": "The works were compared with published values for 30 pairs. The 6 pairs of solid elements, whose values rest on estimated surface energies, were 0.27 J/m² off (root mean square), but the 24 of a metal on a carbide, nitride or boride, mostly measured as liquid drops and then raised by 28% (the median by which the solid metals' calculated surface energies exceed their liquids' measured surface tensions), were 1.3 J/m² too high on average, and their differences hardly beat predicting none (1.15 against 1.26 J/m²). The work functions of 41 faces, nearly all of elements, were 0.31 eV off, and 0.11 eV too low on average. Works between other compounds, and the distance, are unchecked. About a fifth of the library was added after this comparison: most of its magnets, ordered alloys and semimetals, every crystal of over 24 atoms, and those with Pr, Nd or a noble gas.", "properties": {"work of separation": {"bar": "missed, with an error in a change of 1.18 J/m², against a bar of 0.45 and 1.44 for predicting no change", "least_change_taken_as_resolved": "1.45 J/m²"}, "contact potential": {"bar": "missed, with an error in a change of 0.41 eV, against a bar of 0.30 and 0.82 for predicting no change", "least_change_taken_as_resolved": "0.45 eV"}}}, "warnings": ["Nothing tests how far the two crystals would react in time, or whether this interface could be grown. Other faces, endings or oxygen contents can give very different values."], "substrate": {"formula": "V2AlC", "space_group": "P6_3/mmc", "lattice_lengths_A": [2.88, 2.88, 13.097], "face": "(0001)", "cells_in_the_ending": 1, "outer_planes_before_relaxing": "V, C at 1.1 Å, V at 2.3 Å", "on_the_relaxed_bare_face": "each element's outermost atom lies at a depth of 0.0 Å for V, 1.0 Å for C and 4.4 Å for Al", "bare_work_function_eV": 4.9}, "film": {"formula": "PdCoO2", "space_group": "R-3m", "lattice_lengths_A": [2.817, 2.817, 17.74], "face": "(0001)", "cells_in_the_ending": 1, "outer_planes_before_relaxing": "Pd, O at 2.0 Å, Co at 3.0 Å", "on_the_relaxed_bare_face": "each element's outermost atom lies at a depth of 0.0 Å for Pd, 2.0 Å for O and 3.0 Å for Co", "note": "The lattice lengths are the unstrained crystal's, and the bare levels the strained film's.", "bare_work_function_eV": 4.37}, "fit": "1 cell of PdCoO₂(0001) on 1 of V₂AlC(0001), with [11-20] along [11-20], in 7.2 Å² and 16 atoms; the film is strained by +2.2% and +2.2% in the plane and −0.7% along its normal", "values": {"work_of_separation_J_per_m2": 6.6, "shortest_distance_across_A": 2.6, "contact_potential_eV": -0.53}, "standard_errors": {}, "definitions": {"work_of_separation_J_per_m2": "The energy to part the interface into two relaxed slabs, with the film still strained.", "shortest_distance_across_A": "The shortest distance between an atom of the substrate and one of the film.", "contact_potential_eV": "The film's work function less the substrate's, on the bare faces that join."}, "search": ["the learned potential PET-MAD, with D3's dispersion, relaxed 64 placings of 4 pairs of endings, and has a work of separation of 6.88 J/m² for this one", "V₂AlC ends, before relaxing and in one cell of its face, in V, C at 1.1 Å, V at 2.3 Å", "PdCoO₂ ends, before relaxing and in one cell of its face, in Pd, O at 2.0 Å, Co at 3.0 Å"], "other_endings": ["in the same DFT with V₂AlC ending in Al, V at 2.1 Å, which ranks 0.47 J/m² behind: contact potential +0.13 eV and work of separation 6.17 J/m², with a bare work function of 4.24 eV for V₂AlC and Pd–Al nearest across (its joined cell's furthest atom, of Pd, moved 0.13 Å)", "in the same DFT with PdCoO₂ ending in O, Co at 1.0 Å, O at 1.9 Å, which ranks 0.88 J/m² behind: contact potential +3.00 eV and work of separation 5.74 J/m², with a bare work function of 7.90 eV for PdCoO₂ and O–V nearest across (its joined cell's furthest atom, of V, moved 0.04 Å)"], "bonding": "shortest distance across 2.60 Å (Pd–V, the film's atom first); contacts within 1.17 times their covalent radii and 0.7 Å of both atoms' shortest: Pd–V 41.8 per nm² at 2.60–2.61 Å", "structure": {"cell_A": [[2.88, 0.0, 0.0], [-1.44, 2.494, 0.0], [0.0, 0.0, 35.84]], "symbols": "Al V C V Al V C V O Co O Pd O Co O Pd", "substrate_atoms": 8, "positions_from_the_learned_potential_A": [[0.0, 1.67, 6.53], [1.44, 0.83, 8.73], [0.0, 0.0, 9.86], [0.0, 1.67, 10.99], [1.44, 0.83, 13.14], [0.0, 1.66, 15.3], [1.44, 2.49, 16.41], [1.44, 0.83, 17.54], [1.44, 0.83, 29.31], [-0.01, 1.66, 28.47], [1.44, 2.49, 27.51], [1.44, 2.49, 25.55], [1.44, 2.49, 23.55], [1.44, 0.83, 22.62], [-0.0, 1.66, 21.7], [0.0, 1.66, 19.58]], "relaxed_positions_A": [[0.0, 1.67, 6.53], [1.44, 0.83, 8.73], [0.0, 0.0, 9.86], [0.0, 1.67, 10.99], [1.44, 0.83, 13.14], [-0.01, 1.67, 15.31], [1.43, 2.5, 16.41], [1.43, 0.84, 17.54], [1.45, 0.83, 29.3], [0.01, 1.66, 28.46], [1.45, 2.49, 27.5], [1.45, 2.49, 25.54], [1.45, 2.48, 23.54], [1.45, 0.82, 22.61], [0.01, 1.65, 21.67], [-0.02, 1.67, 19.54]], "largest_force_eV_per_A": 0.026}, "run_times": ["structure search with the learned potential PET-MAD and D3 (16 atoms): 75 s on 16 vCPUs (AMD EPYC).", "r²SCAN+rVV10 relaxation of a slab in our DFT code, 7 runs (8 to 16 atoms): 23 to 41 s each on 16 vCPUs (AMD EPYC, Intel Xeon).", "r²SCAN+rVV10 single point of a slab in our DFT code, 7 runs (8 to 16 atoms): 7 to 60 s each on 16 vCPUs (AMD EPYC, Intel Xeon)."]}